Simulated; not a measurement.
{"formula": "AgAu7Zn2", "space_group": "I4/mmm", "property": "plasma frequency and Fermi velocity", "method": {"name": "r²SCAN", "program": "The DFT code and BoltzTraP2 26.3.1", "known_error": "In our tests on 28 metals, its plasma frequencies missed the measured ones by 13% in the median and were mostly too high, most of all in the magnets Fe and FeSn, at 1.7 and 2.6 times the measured."}, "notes": ["BoltzTraP2 interpolated the bands from 741 irreducible k-points. The sums over the Fermi surface are at 300 K, without spin–orbit coupling. The plasma frequency is Drude's, unscreened. All electrons are taken to have one mean free path λ, which isn't calculated. Correlations that make electrons heavier are left out."], "structure": {"cell": {"a": 3.962, "c": 23.056}, "sites": [["Ag", "2a", 0, 0, 0], ["Au", "2b", 0, 0, 0.5], ["Au", "4d", 0, 0.5, 0.25], ["Au", "8g", 0, 0.5, 0.0964], ["Zn", "4e", 0, 0, 0.3274]], "relaxed_in": "r²SCAN", "starting_structure": "a calculated one from the Alexandria database"}, "values": {"plasma_frequency_eV": 7.28, "rms_fermi_velocity_1e5_m_per_s": 12.1, "resistivity_times_mean_free_path_1e-16_ohm_m2": 12.0, "lowest_plasma_frequency_eV": 6.92, "highest_plasma_frequency_eV": 7.45, "resistivity_times_mean_free_path_along_best_axis_1e-16_ohm_m2": 11.9, "resistivity_times_mean_free_path_along_worst_axis_1e-16_ohm_m2": 12.3}, "ground_state": {"method": "r²SCAN", "program": "dft", "energy_above_hull_meV_per_atom": 41, "magnetic_order": "none"}, "notes_on_the_results": {"notes": ["The plasma frequency is 7.45 eV in the ab plane and 6.92 along c, with a root mean square of 7.28. On their own k-mesh, these sums have 0.25 states per eV and atom at the Fermi level.", "The resistivity times λ is 11.9 × 10⁻¹⁶ Ω m² in the ab plane and 12.3 along c, with a harmonic mean of 12.0."]}, "run_times": {"this_property": ["r²SCAN single point with band energies (10 atoms, 256 k-points, bands at 51 k-points): 16 s on 4 vCPUs (AMD EPYC).", "r²SCAN single point with band energies, 6 runs (10 atoms, 256 k-points): from 8 s (bands at 119 k-points) to 29 s (bands at 741 k-points) on 16 vCPUs, summing to 1.9 min.", "BoltzTraP2, band interpolation and Boltzmann transport, 4 runs (10 atoms): from 19 s (9 bands, 741 irreducible k-points) to 24 s (8 bands, 273 irreducible k-points) on 4 vCPUs, summing to 88 s.", "Together these used 38 vCPU-minutes."]}}